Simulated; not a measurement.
{"formula": "La2CuAl", "space_group": "P2_1/m", "property": "Bader charges", "method": {"name": "r²SCAN, with Bader's analysis of the density", "program": "our DFT code", "known_error": "In our tests on over 100 crystals, our DFT code's and VASP's mean charges of an element differed by 0.01 e in the median, and by about 0.3 e at most, in perchlorates, where our DFT code's match a calculation with all the electrons."}, "notes": ["Sites are numbered by element in the order of the structure's list, and are given only where an element's atoms differ by 0.05 e or more.", "A Bader charge is not an oxidation state: in a salt it's usually smaller, and in an alloy it also counts how the atoms share the space.", "Our own script averages the atoms' charges, and gives any maximum of the density on a bond between two like atoms of a non-metal or metalloid to those atoms.", "Electrons between the atoms, as in an electride, count as an atom's unless the density has a maximum there."], "structure": {"cell": {"a": 5.496, "b": 4.479, "c": 8.821, "beta": 97.12}, "sites": [["La", "2e", 0.2238, 0.25, 0.4395], ["La", "2e", 0.7333, 0.25, 0.908], ["Cu", "2e", 0.1819, 0.25, 0.7853], ["Al", "2e", 0.6895, 0.25, 0.2634]], "relaxed_in": "r²SCAN", "starting_structure": "a calculated one from the Alexandria database"}, "values": {"mean_charges_e": {"La": 1.07, "Cu": -1.86, "Al": -0.27}, "charges_of_unlike_sites_e": {"La1": 0.98, "La2": 1.16}, "mean_basin_volumes_Å3": {"La": 27.9, "Cu": 28.3, "Al": 23.8}}, "ground_state": {"method": "r²SCAN", "program": "our DFT code", "energy_above_hull_meV_per_atom": 27, "magnetic_order": "none"}, "run_times": {"this_property": ["Our DFT code, r²SCAN single point with Bader charges (8 atoms, 432 k-points): 16 s on 16 vCPUs (AMD EPYC)."]}}